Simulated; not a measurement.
{"material": "amorphous SiO₂/largely crystalline HfO₂ with an oxide layer of 50% Ba and 50% Li", "family": "dipole layers between amorphous silica and largely crystalline hafnia", "design": {"dopant": "Li", "codopant": "Ba", "share": 50}, "added_cations_1e14_per_cm2": {"Ba": 3.63, "Li": 3.63}, "method": "Learned potentials made this structure. NEP89 quenched the two films, and PET-MAD relaxed them, and then, with every mass set to 25 u, melted the middle of the stack at 5000 K, held it at 3200 K for 4.5 ps, cooled it to 1400 K in 9 ps and then to 100 K, and relaxed it. r²SCAN at 500 eV (PAW, Γ point, dipole correction) then relaxed it for up to 12 steps, towards 0.12 eV/Å. Atoms tagged 0 stayed where the potentials put them, and those tagged 2 moved as one body. The undoped stacks' and crystalline oxides' values were calculated beforehand in the DFT code, with the same PAW files. A threshold shift is the vacuum step of a blank, which is the same stack with a layer of HfO₂, less this stack's.", "check_against_measurements": "This method missed its check: for six elements, differences between mean shifts were 0.32 V off, where 0.25 was allowed and predicting no change gives 0.44. That supports a large change's direction, and not its size. The other quantities are unchecked. No measured shift was compared for Ba. No measured shift was compared for Li.", "limits": "There is no silicon channel, gate metal or fixed charge, and the layer was put at the interface by hand. The potentials have no explicit long-range electrostatics. PET-MAD's energies favour large dipoles more than r²SCAN's do, so it probably exaggerates differences between layers. The slab's free faces can set its gap. The melt's height is fixed by an assumed volume for each oxide, which the added thickness mostly repeats.", "note": "This is one small glass. Its step scatters from glass to glass by 0.6 to 1.2 V, depending on the layer, so only the mean of many is a prediction. A state's shares are as the DFT code divides it among the atoms, and another division would give other shares.", "zero_of_the_shifts": "The blank only adds HfO₂ to HfO₂, which should shift nothing, yet its vacuum step lies 0.26 ± 0.05 V from that of the stack with no layer, for an unknown cause. So the zero of these shifts is unsure by about that much, and those from the blank were mostly more negative than the measured ones.", "threshold_shift_of_all_cells_V": {"mean": -1.158, "standard_error": 0.077, "cells": 126, "mean_from_the_stack_with_no_layer": -0.893}, "r2SCAN": {"vacuum_step_hafnia_less_silica_eV": -0.042, "slab_gap_eV": 4.048, "highest_filled_state_shares": {"O": 0.96, "Si": 0.0, "Hf": 0.04, "Ba": 0.0, "Li": 0.0}, "lowest_empty_state_shares": {"O": 0.54, "Si": 0.06, "Hf": 0.26, "Ba": 0.12, "Li": 0.02}, "threshold_shift_V": -1.103, "largest_force_left_eV_per_angstrom": 0.091, "dopants": {"Ba": {"effective_coordination_number": 5.27, "oxygen_bond_angstrom": 2.684, "share_of_its_oxygens_on_Si": 0.62, "share_of_its_oxygens_on_Hf": 0.58}, "Li": {"effective_coordination_number": 3.19, "oxygen_bond_angstrom": 1.976, "share_of_its_oxygens_on_Si": 0.67, "share_of_its_oxygens_on_Hf": 0.42}}, "Si_O_Si_bridges": 42, "oxygens_on_one_Si": 12, "O_O_bonds": 0}, "structure_from_the_learned_potentials": {"cell_angstrom": [10.5, 10.5, 29.0], "elements": "O O O O O O O O O Si O O Si Si O Si Si Si O O O O O O O Si O O O O O Si O O O O O O O O O O Si Si Si O Si O O O Si O O O Si Si O O Si Si Si O Si O Si Si O O Si O Si Si O Hf O O Hf Hf Hf O O Hf Hf O O O O Hf O O O O Hf Hf Hf Hf Hf O O O O Hf Hf O O O Hf O Hf O O O Hf Hf O O Hf O O Hf O Hf O O O Hf Hf O O O O O O Hf O O O O O O O O O O O O O Ba Li Ba O O Li Li Li O Ba Ba", "tags": "01101110110101000101001000100111001000011100110111111101000100000100111121112212122111121122111111222112222212221121222222121221111122122212111111111111111111", "positions_angstrom": [[2.528, 2.356, 8.027], [1.817, 7.228, 11.188], [9.835, 1.201, 10.376], [9.384, 2.866, 5.754], [2.236, 3.865, 12.243], [7.656, 7.332, 10.028], [0.847, 9.108, 12.882], [5.701, 1.542, 8.412], [4.939, 1.729, 10.786], [1.886, 8.4, 10.0], [9.777, 0.232, 6.024], [7.603, 5.869, 12.189], [1.121, 2.605, 8.801], [0.474, 1.478, 14.451], [4.651, 5.591, 5.485], [5.046, 5.304, 8.639], [5.757, 1.38, 6.8], [9.703, 10.11, 9.984], [10.267, 6.33, 7.84], [8.267, 10.061, 10.818], [6.161, 8.542, 8.142], [0.676, 4.146, 8.645], [6.354, 7.978, 13.248], [8.3, 8.687, 6.473], [2.06, 7.514, 8.625], [2.782, 2.344, 6.409], [5.38, 0.013, 12.778], [6.246, 7.569, 5.699], [6.214, 5.723, 7.607], [9.751, 7.204, 11.912], [0.421, 9.114, 10.287], [8.59, 6.442, 11.038], [2.756, 3.814, 5.721], [6.211, 10.37, 6.325], [7.466, 2.278, 10.158], [10.495, 1.789, 7.96], [9.468, 9.701, 8.479], [2.093, 6.323, 6.316], [4.251, 1.66, 6.186], [2.948, 9.534, 10.212], [1.63, 2.164, 10.295], [5.589, 8.727, 10.878], [6.706, 8.83, 6.645], [8.045, 3.649, 6.341], [5.185, 8.907, 12.468], [5.08, 2.729, 13.278], [3.29, 5.213, 6.303], [5.953, 5.528, 14.179], [0.609, 1.885, 12.88], [5.044, 6.578, 9.655], [4.69, 1.487, 12.423], [5.482, 4.003, 9.532], [9.565, 0.766, 14.895], [1.322, 6.846, 13.813], [1.117, 7.121, 7.354], [8.348, 1.292, 11.127], [1.428, 1.684, 5.76], [7.371, 4.934, 5.513], [9.78, 4.975, 8.606], [1.854, 2.375, 11.942], [6.162, 5.963, 6.002], [6.855, 2.518, 6.364], [9.676, 9.382, 6.908], [8.59, 4.231, 7.781], [10.389, 1.69, 6.328], [6.146, 7.854, 9.645], [3.717, 4.89, 7.833], [0.492, 8.458, 6.663], [7.09, 6.494, 13.624], [9.271, 5.303, 10.108], [5.931, 2.439, 9.733], [0.79, 7.535, 12.436], [3.457, 9.099, 23.515], [1.596, 8.954, 14.834], [3.703, 2.71, 19.504], [3.198, 5.477, 19.832], [1.708, 2.698, 23.085], [1.709, 7.947, 23.083], [3.356, 4.295, 18.301], [6.96, 6.658, 23.452], [3.49, 0.201, 19.854], [3.457, 5.283, 21.985], [5.208, 7.946, 23.084], [5.135, 8.387, 18.157], [9.101, 3.04, 18.131], [6.787, 2.664, 19.198], [7.245, 8.855, 16.156], [10.462, 0.034, 21.984], [10.348, 7.024, 17.925], [3.039, 1.23, 12.274], [10.456, 3.849, 23.509], [5.207, 9.414, 21.696], [8.949, 2.078, 16.323], [5.207, 1.453, 19.457], [3.414, 9.544, 18.005], [1.83, 1.612, 19.283], [7.088, 4.198, 17.876], [8.328, 0.585, 17.577], [10.459, 6.66, 23.451], [3.46, 1.409, 23.458], [1.709, 4.163, 21.693], [6.722, 9.559, 17.949], [8.801, 7.66, 16.511], [8.71, 9.418, 21.692], [1.71, 1.436, 21.503], [8.712, 6.688, 21.497], [8.708, 2.696, 23.078], [10.459, 9.101, 23.509], [8.591, 1.514, 19.372], [6.955, 3.847, 23.504], [5.205, 1.435, 21.497], [6.959, 1.408, 23.448], [8.77, 6.498, 19.335], [1.565, 6.61, 19.16], [5.208, 6.686, 21.5], [10.447, 0.66, 19.712], [5.206, 2.697, 23.078], [8.708, 4.166, 21.69], [8.714, 1.438, 21.496], [10.458, 5.282, 21.983], [1.711, 6.685, 21.5], [6.958, 0.031, 21.982], [1.893, 0.391, 17.772], [3.458, 3.85, 23.511], [1.643, 3.242, 18.168], [6.957, 5.283, 21.983], [3.458, 0.032, 21.989], [3.76, 8.428, 12.987], [10.384, 8.584, 15.702], [7.241, 5.288, 19.691], [3.048, 8.71, 16.176], [5.128, 0.442, 17.733], [1.711, 9.411, 21.691], [8.71, 7.95, 23.08], [1.648, 0.429, 14.807], [3.458, 6.658, 23.455], [10.459, 1.408, 23.455], [5.206, 4.164, 21.689], [8.136, 5.855, 17.315], [6.959, 9.099, 23.508], [7.42, 3.222, 16.024], [2.413, 5.864, 17.396], [10.456, 5.529, 19.916], [5.165, 4.485, 17.419], [8.208, 8.291, 18.563], [2.04, 8.472, 18.988], [6.965, 0.159, 19.821], [8.462, 9.608, 13.485], [3.353, 0.794, 9.877], [3.943, 5.497, 12.282], [8.321, 6.821, 14.64], [0.246, 2.79, 15.428], [0.53, 9.612, 18.394], [2.58, 9.822, 12.109], [6.282, 3.538, 14.387], [8.12, 1.514, 12.641], [0.55, 5.249, 15.768], [4.846, 6.884, 16.123]]}, "structure_after_r2SCAN": {"cell_angstrom": [10.5, 10.5, 29.0], "elements": "O O O O O O O O O Si O O Si Si O Si Si Si O O O O O O O Si O O O O O Si O O O O O O O O O O Si Si Si O Si O O O Si O O O Si Si O O Si Si Si O Si O Si Si O O Si O Si Si O Hf O O Hf Hf Hf O O Hf Hf O O O O Hf O O O O Hf Hf Hf Hf Hf O O O O Hf Hf O O O Hf O Hf O O O Hf Hf O O Hf O O Hf O Hf O O O Hf Hf O O O O O O Hf O O O O O O O O O O O O O Ba Li Ba O O Li Li Li O Ba Ba", "tags": "01101110110101000101001000100111001000011100110111111101000100000100111121112212122111121122111111222112222212221121222222121221111122122212111111111111111111", "positions_angstrom": [[2.528, 2.356, 8.027], [1.777, 7.178, 11.198], [9.841, 1.134, 10.406], [9.384, 2.866, 5.754], [2.213, 3.883, 12.23], [7.619, 7.331, 10.046], [0.78, 9.084, 12.84], [5.701, 1.542, 8.412], [4.953, 1.738, 10.789], [1.832, 8.362, 10.023], [9.777, 0.232, 6.024], [7.536, 5.831, 12.175], [1.121, 2.605, 8.801], [0.413, 1.491, 14.417], [4.651, 5.591, 5.485], [5.046, 5.304, 8.639], [5.757, 1.38, 6.8], [9.666, 10.052, 10.0], [10.267, 6.33, 7.84], [8.206, 10.038, 10.785], [6.161, 8.542, 8.142], [0.676, 4.146, 8.645], [6.279, 7.964, 13.173], [8.3, 8.687, 6.473], [2.06, 7.514, 8.625], [2.782, 2.344, 6.409], [5.322, 0.013, 12.767], [6.246, 7.569, 5.699], [6.214, 5.723, 7.607], [9.703, 7.149, 11.924], [0.328, 8.989, 10.284], [8.544, 6.411, 11.042], [2.756, 3.814, 5.721], [6.211, 10.37, 6.325], [7.489, 2.264, 10.109], [10.495, 1.789, 7.96], [9.468, 9.701, 8.479], [2.093, 6.323, 6.316], [4.251, 1.66, 6.186], [2.841, 9.544, 10.244], [1.609, 2.176, 10.291], [5.514, 8.761, 10.836], [6.706, 8.83, 6.645], [8.045, 3.649, 6.341], [5.111, 8.914, 12.432], [5.034, 2.744, 13.277], [3.29, 5.213, 6.303], [5.858, 5.545, 14.148], [0.562, 1.903, 12.845], [5.028, 6.58, 9.649], [4.664, 1.5, 12.419], [5.492, 4.003, 9.525], [9.492, 0.801, 14.841], [1.256, 6.846, 13.842], [1.117, 7.121, 7.354], [8.326, 1.26, 11.099], [1.428, 1.684, 5.76], [7.371, 4.934, 5.513], [9.78, 4.975, 8.606], [1.821, 2.397, 11.937], [6.162, 5.963, 6.002], [6.855, 2.518, 6.364], [9.676, 9.382, 6.908], [8.59, 4.231, 7.781], [10.389, 1.69, 6.328], [6.121, 7.865, 9.646], [3.717, 4.89, 7.833], [0.492, 8.458, 6.663], [7.009, 6.493, 13.594], [9.233, 5.291, 10.095], [5.942, 2.437, 9.73], [0.738, 7.497, 12.443], [3.363, 9.21, 23.443], [1.494, 8.955, 14.811], [3.62, 2.825, 19.414], [3.118, 5.575, 19.766], [1.614, 2.81, 23.013], [1.614, 8.059, 23.01], [3.283, 4.413, 18.227], [6.865, 6.77, 23.379], [3.398, 0.318, 19.777], [3.363, 5.395, 21.912], [5.114, 8.058, 23.011], [5.026, 8.481, 18.091], [9.048, 3.096, 18.057], [6.711, 2.748, 19.114], [7.126, 8.925, 16.083], [10.367, 0.145, 21.912], [10.26, 7.241, 17.935], [3.014, 1.252, 12.236], [10.361, 3.96, 23.436], [5.112, 9.525, 21.623], [8.874, 2.129, 16.264], [5.112, 1.56, 19.387], [3.324, 9.657, 17.945], [1.742, 1.728, 19.2], [7.016, 4.282, 17.818], [8.232, 0.649, 17.502], [10.364, 6.771, 23.379], [3.365, 1.52, 23.385], [1.614, 4.274, 21.621], [6.605, 9.652, 17.878], [8.694, 7.743, 16.49], [8.616, 9.529, 21.619], [1.616, 1.548, 21.431], [8.617, 6.8, 21.425], [8.614, 2.808, 23.006], [10.365, 9.212, 23.437], [8.505, 1.586, 19.299], [6.861, 3.959, 23.432], [5.11, 1.546, 21.425], [6.865, 1.519, 23.376], [8.691, 6.593, 19.292], [1.491, 6.725, 19.125], [5.114, 6.797, 21.427], [10.362, 0.743, 19.644], [5.112, 2.809, 23.006], [8.613, 4.277, 21.618], [8.619, 1.549, 21.423], [10.363, 5.394, 21.911], [1.616, 6.796, 21.427], [6.864, 0.142, 21.91], [1.798, 0.5, 17.698], [3.364, 3.962, 23.438], [1.567, 3.357, 18.074], [6.863, 5.394, 21.91], [3.364, 0.144, 21.916], [3.691, 8.439, 12.966], [10.255, 8.635, 15.625], [7.152, 5.378, 19.608], [2.945, 8.775, 16.14], [5.034, 0.547, 17.658], [1.617, 9.523, 21.619], [8.615, 8.061, 23.007], [1.58, 0.429, 14.743], [3.364, 6.769, 23.382], [10.364, 1.52, 23.382], [5.111, 4.275, 21.616], [8.166, 5.886, 17.256], [6.864, 9.21, 23.436], [7.358, 3.278, 15.96], [2.312, 5.98, 17.344], [10.374, 5.613, 19.836], [5.107, 4.609, 17.346], [8.038, 8.344, 18.493], [1.992, 8.576, 18.953], [6.867, 0.249, 19.744], [8.376, 9.606, 13.491], [3.292, 0.799, 9.977], [3.929, 5.51, 12.231], [8.216, 6.856, 14.612], [0.202, 2.803, 15.388], [0.464, 9.704, 18.38], [2.486, 9.853, 12.14], [6.174, 3.595, 14.423], [8.044, 1.501, 12.6], [0.389, 5.248, 15.852], [4.754, 6.993, 16.055]]}, "run_times": ["melt and quench of 2 cells with the learned potential PET-MAD, 64 runs (158 atoms): 1,966 to 4,964 s each on 4 vCPUs (AMD EPYC, Intel Xeon).", "r²SCAN relaxation, 126 runs (158 atoms): 101 to 1,729 s each on 16 vCPUs (AMD EPYC, Intel Xeon).", "HSE06 single point, 4 runs (158 atoms): 410 to 620 s each on 16 vCPUs (AMD EPYC)."]}